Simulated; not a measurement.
{"formula": "Tl2TeS3", "space_group": "Pnma", "property": "band gap", "method": {"name": "HSE06, without phonons or spin–orbit coupling, but for the values that name the coupling", "program": "dft", "known_error": "In our tests on 150 semiconductors to which it gave 1 to 4 eV, HSE06 missed the measured gap by 0.3 eV on average, and was up to about 1 eV too narrow in ionic ones."}, "notes": ["HSE06's band edges were sought on its k-mesh, at points where the ground state's bands lie at or near their edges, and where its own levels pointed to a narrower gap. So a place that symmetry doesn't fix is usually taken from those bands, and is only rough.", "The change that spin–orbit coupling makes to the gap is from HSE06 made self-consistent with it.", "In our tests on 16 gaps under 4 eV, HSE06 with the coupling was 0.2 eV narrower than measured on average, and it can be 1 eV narrower in an ionic crystal.", "Coordinates of k are in the reciprocal axes of the conventional cell."], "structure": {"cell": {"a": 8.087, "b": 13.494, "c": 5.981}, "sites": [["Tl", "8d", 0.1771, 0.079, 0.1879], ["Te", "4c", 0.3886, 0.25, 0.7433], ["S", "4c", 0.4241, 0.25, 0.3477], ["S", "8d", 0.0566, 0.1096, 0.6684]], "relaxed_in": "r²SCAN+rVV10", "starting_structure": "a calculated one from the Materials Project"}, "values": {"band_gap_eV": 1.71, "gap_type": "indirect", "valence_top_at": "Γ", "conduction_bottom_at": "near k = (0, 0, 0.38)", "least_direct_gap_eV": 1.91, "least_direct_gap_at": "near k = (0, 0, 0.19)", "band_gap_with_spin_orbit_eV": 1.6, "least_direct_gap_with_spin_orbit_eV": 1.7}, "measured": ["Measured: smallest direct gap 1.61 eV (UV/Vis/NIR absorption)."], "ground_state": {"method": "r²SCAN+rVV10", "program": "dft", "energy_above_hull_meV_per_atom": 0, "band_gap_eV": 1.36, "band_gap_with_spin_orbit_eV": 1.26, "magnetic_order": "none"}, "run_times": {"this_property": ["HSE06 single point with band energies (24 atoms, 16 k-points, bands at 5 k-points): 28 s on 32 vCPUs (AMD EPYC).", "HSE06 single point with band energies (24 atoms, 8 k-points, bands at 2 k-points): 22 s on 16 vCPUs (AMD EPYC).", "HSE06+SOC single point with band energies (24 atoms, 8 k-points, bands at 2 k-points): 2.6 min on 32 vCPUs (AMD EPYC).", "Together these used 1.7 vCPU-hours."]}}